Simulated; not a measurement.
{"formula": "Cs3U2NpS9", "space_group": "P-3m1", "property": "relaxed structure and formation energy", "method": {"name": "r²SCAN+rVV10", "program": "dft", "known_error": "On compounds of Pa to Cm in our tests, with or without rVV10, it missed over 50 measured formation enthalpies by 0.07 to 0.08 eV per atom and 147 volumes by 2.2% on average."}, "notes": ["A learned potential took the relaxation's first steps, and DFT finished it. No distortion of lower symmetry was looked for, except any that an order of spins or orbitals brings, so the crystal may be unstable against one.", "The values with spin–orbit coupling rest on a further run, with no atom moved and the spins started along c. All the others leave it out. With Pa to Cm we haven't tested the coupling's effect on the formation energy against measurement, and it can differ much between functionals and between programs.", "The hull is built from a list of measured and predicted phases of these elements, in the same method. Most of those were relaxed by a learned potential and then loosely by DFT, which in a few left the potential's cell as it was.", "In our tests the cohesive energies of Th to Cm missed by up to 1 eV per atom.", "A label such as Cs1 counts that element's sites, in the structure's order.", "The formation energy is relative to bcc Cs, α-U, α-Np and orthorhombic S₈.", "Our list of phases has no other structure of this formula, so none was compared.", "A partly filled 5f shell has several states in r²SCAN, and a calculation can end in one that is up to 0.1 eV per atom above the lowest, with another gap and another ranking of the magnetic orders.", "The moments on uranium and neptunium are the spins alone, without the orbital moment, which opposes the spin and is usually as large or larger. The real moments on uranium and neptunium, and their order, may be quite different, or they may vanish.", "Uranium and neptunium have no stable isotopes, so this crystal is radioactive.", "Its two gaps alone don't show whether spin–orbit coupling has inverted the bands.", "With spin–orbit coupling a gap in r²SCAN+rVV10 is usually too narrow, unless the bands are inverted, so it needn't be nearer the real one than the gap without.", "r²SCAN+rVV10 can choose the wrong magnetic order, or give one to a crystal that really has none."], "values": {"formation_energy_eV_per_atom": -1.635, "energy_above_hull_meV_per_atom": 0, "cohesive_energy_eV_per_atom": 4.77, "band_gap_eV": 0.49, "gap_is_direct": true, "least_direct_gap_eV": 0.49, "density_g_per_cm3": 5.44, "volume_Å3_per_atom": 28.49, "magnetic_order": "ferrimagnetic", "kind_of_order_is_decided_in_this_method": true, "net_moment_μB_per_formula_unit": 1.0, "formation_energy_with_spin_orbit_eV_per_atom": -1.649, "band_gap_with_spin_orbit_eV": 0.26, "dimensions_of_bonding": 3, "is_polar": false, "nearest_neighbours_Å": {"U–S": 2.55, "Np–S": 2.67, "Cs–S": 3.68}, "neighbours": {"Cs1": "12 S (6 at 3.68 and 6 at 3.69 Å) [CsS₁₂ cuboctahedron]", "Cs2": "12 S (6 at 3.69, 3 at 3.70 and 3 at 3.71 Å) [CsS₁₂ cuboctahedron]", "U": "6 S (3 at 2.55 and 3 at 2.62 Å) [US₆ octahedron]", "Np": "6 S at 2.67 Å [NpS₆ octahedron]", "S1": "2 U at 2.62 Å (180° apart) and 4 Cs (2 at 3.69 and 2 at 3.71 Å)", "S2": "1 U at 2.55 Å, 1 Np at 2.67 Å and 4 Cs (1 at 3.68, 2 at 3.69 and 1 at 3.70 Å)"}, "lowest_mixture_of_other_formulas": [{"formula": "Cs4U3S10", "space_group": "I4/mmm", "share_of_atoms": 0.68, "formation_energy_eV_per_atom": -1.594, "structure_is_from": "Alexandria"}, {"formula": "CsNp2S6", "space_group": "Immm", "share_of_atoms": 0.12, "formation_energy_eV_per_atom": -1.539, "structure_is_by_analogy": true}, {"formula": "Np3S5", "space_group": "Pnma", "share_of_atoms": 0.107, "formation_energy_eV_per_atom": -2.07, "structure_is_from": "the Materials Project"}, {"formula": "Cs2US4", "space_group": "I4/mmm", "share_of_atoms": 0.093, "formation_energy_eV_per_atom": -1.529, "structure_is_from": "Alexandria"}], "energy_above_that_mixture_meV_per_atom": -3}, "structure": {"cell": {"a": 7.385, "c": 9.049}, "sites": [["Cs", "1a", 0, 0, 0], ["Cs", "2d", "1/3", "2/3", 0.3349], ["U", "2d", "1/3", "2/3", 0.8325], ["Np", "1b", 0, 0, 0.5], ["S", "3e", 0.5, 0, 0], ["S", "6i", 0.1697, 0.8303, 0.6717]], "relaxed_in": "r²SCAN+rVV10", "before_relaxation": {"source": "a calculated one from the Alexandria database", "space_group": "P-3m1", "cell": {"a": 7.421, "c": 9.09}, "sites": [["Cs", "1a", 0, 0, 0], ["Cs", "2d", "1/3", "2/3", 0.334], ["U", "2d", "1/3", "2/3", 0.8326], ["Np", "1b", 0, 0, 0.5], ["S", "3e", 0.5, 0, 0], ["S", "6i", 0.1693, 0.8307, 0.67]]}}, "notes_on_the_results": {"notes": ["Through its 6 S, U shares corners with 3 U (U–S–U 180°) and 3 Np. Through its 6 S, Np shares corners with 6 U. That count leaves out Cs.", "A distortion to a lower symmetry shifts atoms by up to 0.07 Å, which is averaged out in the structure that is given. Before that averaging, half of U has 6 S at 2.55 Å and half has 6 S (3 at 2.55 and 3 at 2.68 Å).", "Both edges of the gap belong to the minority spin. Its gap is called direct or indirect in the zone of the magnetic cell, which is twice as large as the crystal's primitive cell and folds its bands. r²SCAN puts the filled 5f levels of uranium and neptunium too high and the empty ones too low, so the real gap may be much wider than r²SCAN's."]}, "run_times": {"relaxation_and_ground_state": ["The learned potential PET-OMat, first guess at the structure, which DFT may not use (15 atoms): 15 s on 4 vCPUs (AMD EPYC).", "r²SCAN+rVV10 single point, 2 runs (15 atoms, 18 k-points, spin-polarised): 60 s to 5.2 min each on 4 vCPUs.", "r²SCAN+rVV10 single point, 28 runs: from 16 s (15 atoms, 48 k-points, spin-polarised, light settings) to 2.5 min (30 atoms, 50 k-points, spin-polarised) on 16 vCPUs, summing to 24 min.", "r²SCAN+rVV10 relaxation, 4 runs (spin-polarised): from 70 s (15 atoms, 100 k-points, 6 steps) to 14 min (30 atoms, 24 k-points, 12 steps) on 16 vCPUs, summing to 20 min.", "r²SCAN+rVV10 single point with band energies, 3 runs (30 atoms, spin-polarised): from 73 s (16 k-points, bands at 13 k-points) to 2.2 min (24 k-points, bands at 67 k-points) on 16 vCPUs (AMD EPYC), summing to 5.2 min.", "r²SCAN+rVV10+SOC single point with band energies, 2 runs (30 atoms, 16 k-points): 7.3 min (bands at 13 k-points) and 70 min (with a search for the band edges over many further k-points) on 16 vCPUs (AMD EPYC).", "Together these used 34 vCPU-hours."]}}